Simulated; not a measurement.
{"formula": "Ca8PdAu2", "space_group": "C2/m", "property": "optical response and colour of a metal", "method": {"name": "r²SCAN", "program": "dft", "known_error": "In our tests on 21 metals, its reflectance near 633 nm missed the measured one by 4 percentage points in the median, but by 19 to 28 in copper, TiN and AuAl₂, and in an earlier test by 38 in VN."}, "notes": ["The spectrum is that of independent particles, without local fields or spin–orbit coupling. The free electrons' damping isn't calculated, but taken as 0.1 eV. The transitions between bands are smeared by 0.1 eV, and their lifetimes, which would smooth peaks and dips, are left out.", "A reflectance is a flat surface's at normal incidence, and the colour is that of its mirror reflection in daylight. They and ε are means over polarisations. The film is free-standing and has that mean ε, and the sunlight is AM1.5G. The sphere is far smaller than the wavelength, and a value for a range is a mean over photon energy.", "The lowest plasmon is taken as the first energy at which ε₁ rises through zero with an ε₂ under 2, or under 5 if that zero is sharp. The strongest peak of energy loss can lie far higher. Over 8 eV ε₁ often grazes zero, so the plasmon can be many eV wide, and another zero could have counted. Its energy hasn't been tested against measurement."], "values": {"unscreened_plasma_energy_of_free_electrons_eV": 2.47, "least_unscreened_plasma_energy_over_polarisations_eV": 2.18, "polarisation_of_plasmon_and_onset": "in the direction in which the crystal conducts best", "lowest_plasmon_eV": 9.96, "interband_onset_eV": null, "reflectance_percent": {"450 nm": 62, "550 nm": 69, "633 nm": 70, "650 nm": 71}, "permittivity_at_633_nm": {"ε1": -9.5, "ε2": 7.5}, "interband_ε2": {"0.5 eV": 73, "0.75 eV": 48, "1 eV": 29, "1.25 eV": 20, "1.5 eV": 15, "2 eV": 7.0, "3 eV": 2.1, "5 eV": 3.1}, "plasmonic_quality_−ε1/ε2_at_633_nm": 1.3, "colour_CIELAB": {"L*": 86, "a*": -1, "b*": 5, "C*": 6}, "sunlight_absorbed_by_an_opaque_piece_percent": 31, "daylight_through_a_10_nm_film_percent": 53, "width_of_hyperbolic_range_eV": 0.0, "absorption_of_a_small_sphere_in_water_um2_per_um3": {"400 to 700 nm": 63, "700 to 1350 nm": 6.1}, "mean_interband_ε2_from_800_to_2500_nm": 34}, "structure": {"cell": {"a": 12.718, "b": 9.083, "c": 6.877, "beta": 107.69}, "sites": [["Ca", "4i", 0.1328, 0, 0.741], ["Ca", "4i", 0.4229, 0, 0.2229], ["Ca", "8j", 0.1492, 0.2045, 0.2495], ["Pd", "2a", 0, 0, 0], ["Au", "4i", 0.3192, 0, 0.5607]], "relaxed_in": "r²SCAN", "starting_structure": "a guess, made by putting other elements into a known structure and scaling its cell"}, "ground_state": {"method": "r²SCAN", "program": "dft", "energy_above_hull_meV_per_atom": 53, "magnetic_order": "none"}, "notes_on_the_results": {"notes": ["The free electrons' plasma energy is 2.47 eV (2.6 at 19° from a, 2.6 at 37° from c and 2.2 along b). The plasmon is given for light polarised in the direction in which the crystal conducts best. That polarisation's ε₁ first rises through zero at 3.96 eV, but with an ε₂ of 2.0 that is too damped to count as a plasmon. With such a loss a zero counts only if its width is under a fifth of its energy, and this one's width is 2.07 eV. The lowest zero that is sharp, or has little loss, is the plasmon at 9.96 eV.", "Up to 8 eV, the mean ε₂ of the transitions between bands has local peaks of 2.3 at 3.7 eV and 3.8 at 5.5 eV. For light polarised in the direction in which the crystal conducts best, the ε₂ of the transitions between bands is already over 1 at 0.3 eV, the lowest energy that is looked at, so no onset is given. A clear window, in which it stays under 1 just above the plasmon, is looked for only where the plasmon lies under 5 eV.", "At 633 nm, depending on the polarisation, the reflectance runs from 67 to 74%, a contrast of 7 points.", "Between 0.5 and 5 eV, a small sphere of it in water absorbs with its most prominent peak at 2.98 eV, where its cross-section for each volume is 133 μm² per μm³ and ε is −3.0 + 1.8i for the polarisation that absorbs most. The sphere's plasmon needs ε₁ near −3.5 and a small ε₂.", "From 3.86 eV to 4.16 eV, ε₁ is negative for one polarisation and positive for another, and that is the widest of several such stretches. But to count as hyperbolic it has to be larger in size than ε₂ in both, and no such range is 0.05 eV wide. Within that stretch it comes nearest at 4.00 eV, where ε is −0.37 + 2.1i along b and 0.31 + 1.7i perpendicular to the bc plane."]}, "run_times": {"this_property": ["r²SCAN single point with independent-particle optics (11 atoms, 175 k-points, 216 bands, k·p interpolation between the k-points): 87 s on 16 vCPUs (AMD EPYC)."]}}